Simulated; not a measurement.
{"formula": "BaRuInP", "space_group": "P4/nmm", "property": "band gap", "method": {"name": "HSE06, without phonons or spin–orbit coupling, but for the values that name the coupling", "program": "dft", "known_error": "In our tests HSE06 closed several narrow gaps, of up to 0.3 eV, and an optical one of 0.75 eV. A zero can also be false where the real crystal has a lower symmetry."}, "values": {"band_gap_eV": 0.0, "band_gap_with_spin_orbit_eV": 0.0}, "structure": {"origin_choice": 2, "cell": {"a": 4.091, "c": 12.107}, "sites": [["Ba", "2c", 0.25, 0.25, 0.2333], ["Ru", "2a", 0.75, 0.25, 0], ["In", "2b", 0.75, 0.25, 0.5], ["P", "2c", 0.25, 0.25, 0.9068]], "relaxed_in": "r²SCAN+rVV10", "starting_structure": "a calculated one from the Alexandria database"}, "ground_state": {"method": "r²SCAN+rVV10", "program": "dft", "energy_above_hull_meV_per_atom": 116, "band_gap_eV": 0.0, "magnetic_order": "none"}, "notes_on_the_results": {"notes": ["When HSE06 is made self-consistent with spin–orbit coupling, there is still no gap."]}, "run_times": {"this_property": ["HSE06 single point with band energies (8 atoms, 147 k-points, bands at 8 k-points): 28 s on 16 vCPUs (AMD EPYC).", "r²SCAN+SOC single point with band energies (8 atoms, 128 k-points, with a search for the band edges over many further k-points): 21 s on 16 vCPUs (AMD EPYC).", "HSE06+SOC single point with band energies (8 atoms, 147 k-points, bands at 4 k-points): 2.2 min on 32 vCPUs (AMD EPYC).", "r²SCAN single point, 2 runs (8 atoms): 6 s (50 k-points) and 15 s (432 k-points) on 4 vCPUs (AMD EPYC).", "r²SCAN single point with band energies (8 atoms, 256 k-points, bands at 130 k-points): 7 s on 16 vCPUs (AMD EPYC).", "Together these used 87 vCPU-minutes."]}}